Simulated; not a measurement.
{"property": "binding of a point defect to a dislocation", "host": "SiC", "host_structure": "zinc-blende", "dislocation": "Lomer edge dislocation", "burgers_vector": "1/2⟨110⟩, 3.08 Å long", "line": "⟨110⟩", "glide_plane": "{001}", "core": "C core", "form": "5/7 ring (rings as seen along the line)", "defect": "C vacancy", "series": ["Substitutes for C, and its vacancy, at the Lomer edge dislocation (C core) in 3C-SiC, by defect", "C vacancy at the dislocations of 3C-SiC, by dislocation"], "definition": "The defect's energy in the perfect crystal less that at its best place found at the core, each over the same cell without it, so that a positive value means attraction. The defect is defined by the atoms added and removed, and may take any shape. The main value has the Fermi level at the middle of each method's own gap, and on each side the charge that HSE06 makes stable there, among those found. The cores' own bands keep their filling.", "cell": "A periodic cell of 560 atoms, 12.3 Å long along the line, has two straight dislocations of opposite sign. Each lies 15 Å from the nearest other, and the cell was strained to cancel its mean stress, except along the line. The two cores are chemically unlike. One dislocation takes the defect.", "method": "Plane-wave PAW DFT in our DFT code, at 0 K, with no vibrations or spin–orbit coupling. Every run has a cutoff of 330 eV (the middle of its fade, and below the program's default for many elements) and Gaussian smearing of 0.01 eV. r²SCAN relaxed the structures, at its own lattice. The values in HSE06 and a dielectric-dependent r²SCAN hybrid (15.3% exact exchange, which is 1/ε∞ in r²SCAN) are single points on those. Each supercell's energy follows our DFT code's search for lower electronic states, magnetic ones included. The reference is a perfect supercell of 576 atoms with the same length along the line. Forces are under 0.02 eV/Å, at the k-point (¼, ¼, ¼). Charged cells have Kumagai and Oba's correction, with r²SCAN's static permittivity (a mean of 9.8), and the two cells are aligned by the potential at the atoms farthest from the cores. A charge counts only where our own test finds its carriers bound to the defect, and not spread through the cell or along a core. A carrier that only a hybrid's own relaxation would trap is missed.", "search": "At the core the learned potential PET-MAD made 55 relaxations, from unlike sites and from random leaps. At each charge of the main search another learned potential relaxed 33 starts. In 140 more in all, a neighbour had filled the vacancy. DFT relaxed 22 structures: the lowest of those and some sites picked for their strain or bonding, and at other charges its own lowest and some with a bond opened. The perfect crystal was searched likewise, with 6 in DFT.", "known_errors": "This kind of calculation missed its small check against measurements. In Si, r²SCAN binds neutral O 44% and neutral B 90% more strongly than measured, and neutral Au 53% more weakly, though measurements average over sites. A weaker check of sites, mostly against images of nitride alloys, passed with 9 of 10: in eight cases in GaN, AlN and diamond (four from one experiment) r²SCAN puts the solute on the observed side of the core, as its size alone would, and in GaN it picks the dislocation that gathers more Al, but not the one that gathers more Mg. Binding energies in other hosts, and the charge levels, are unchecked. In 15 repeats, a cell with 1.8 times the atoms changed r²SCAN's binding by 0.025 eV (3%) on average, and by up to 0.08 eV (20%) for a charged dopant in GaAs. In 5, a longer line changed it by 0.016 eV (1%) on average. In 29 random cases, two searches from different seeds, one twice as wide and neither with exchanges of atoms, gave main values within 0.05 eV in 25. For a vacancy and an interstitial in SiC they differed by 0.6 and 0.7 eV (19 and 66%). In 6 cases the energy at some charge differed by over 0.1 eV, so the other charges and the levels are less sure. On 67 bindings in 14 semiconductors, r²SCAN in VASP differed by 0.024 eV (2%) on average, and at most by 0.18 eV (43%), for Cu in InP. That leaves out five in which VASP ended in another spin state, and those in which it gave no value. In 58 tests of r²SCAN, PBEsol and RPBE on small cells, these settings gave forces within 0.5% of those at 600 eV with the default cores.", "doubts": ["Some of these results are doubtful; see the notes after them."], "charge": {"at_the_core": 2, "in_the_perfect_crystal": 2}, "binding_energy_eV": {"r²SCAN": 1.4, "HSE06": 1.46, "dielectric-dependent r²SCAN hybrid": 1.41}, "by_charge": {"+2": {"r²SCAN at the core": "4 Si at 1.76–1.93 Å from the defect's middle, 0.0 μB", "r²SCAN in the perfect crystal": "4 Si at 2.01–2.02 Å from the defect's middle, 0.0 μB", "binding_eV": {"r²SCAN": 1.4, "HSE06": 1.46}}, "+1": {"r²SCAN at the core": "4 Si at 1.68–1.86 Å from the defect's middle, 1.0 μB", "r²SCAN in the perfect crystal": "4 Si at 1.93–1.94 Å from the defect's middle, 1.0 μB", "binding_eV": {"r²SCAN": 1.73, "HSE06": 1.76}}, "0": {"r²SCAN at the core": "3 Si + 1 C at 1.79–1.88 Å from the defect's middle, 0.0 μB", "r²SCAN in the perfect crystal": "4 Si at 1.84–1.86 Å from the defect's middle, 0.0 μB", "binding_eV": {"r²SCAN": 2.22, "HSE06": 2.03}}, "−1": {"r²SCAN at the core": "3 Si + 1 C at 1.63–1.88 Å from the defect's middle, 1.0 μB", "r²SCAN in the perfect crystal": "leaves electrons in a band"}, "−2": {"r²SCAN at the core": "3 Si + 1 C at 1.51–1.88 Å from the defect's middle, 0.0 μB, but not stable while the clean core is neutral, so the core itself may hold these carriers", "r²SCAN in the perfect crystal": "4 Si at 1.28–1.88 Å from the defect's middle, 0.0 μB, and metastable, as freeing carriers to a band gains 1.27 eV"}}, "charge_levels": {"about": "Transitions between the charges that count, in eV above the perfect crystal's valence edge, so with no shallow, hydrogen-like ones. HSE06 has only the charges that r²SCAN makes stable in or near its gap, at the core or in the crystal. The core's are given only within the window in which the clean core stays neutral, as judged by the clean array's bands and by opening a bond to trap two carriers.", "r²SCAN": {"crystal's_gap": 1.72, "in_the_perfect_crystal": {"+2/+1": 1.31, "+1/0": 1.53}, "window": [0.34, 1.66], "at_the_core": {"+2/+1": 0.98, "+1/0": 1.03}, "binding_eV_with_the_Fermi_level_at_the_window's_ends": [1.4, 2.25]}, "HSE06": {"crystal's_gap": 2.23, "in_the_perfect_crystal": {"+2/+1": 1.75, "+1/0": 1.82}, "window": [0.34, 2.18], "at_the_core": {"+2/+1": 1.45, "+1/0": 1.56, "0/−1": 2.07}, "binding_eV_with_the_Fermi_level_at_the_window's_ends": [1.46, 2.14]}}, "by_place": {"about": "r²SCAN's binding at each unlike place that it relaxed, with the charge 0 there and in the perfect crystal. ", "columns": ["x from the core's middle (Å)", "y", "the clean site's volume (% over the crystal's)", "nearest atoms", "binding (eV)"], "rows": [[0.8, 0.4, -4.6, "3 Si + 1 C at 1.79–1.88 Å from the defect's middle", 2.22], [0.0, 2.7, -13.3, "4 Si at 1.59–1.80 Å from the defect's middle", 1.76], [-3.8, 0.0, 5.2, "3 Si at 1.31–2.03 Å from the defect's middle"], [6.9, -0.1, 2.7, "3 Si at 1.32–2.00 Å from the defect's middle", 1.68], [7.8, -6.7, 0.0, "4 Si at 1.78–1.88 Å from the defect's middle", 0.34, "between the dislocations"]]}, "structures_in_r²SCAN": {"about": "Of the main states. Atoms are given in Å from the middle of the defect, with z along the line, and at the core y normal to {001}. The crystal's nearest neighbours are 1.89 Å apart.", "clean_core": {"period_ang": 3.08, "in_6.16_ang_of_line": {"rings_of_3_4_5_or_7_atoms": {"5": 4, "7": 4}, "atoms_without_their_four_usual_neighbours": {"C bonded to 1 C and 3 Si": 4}}, "shortest_and_longest_bonds_ang": {"Si–C": [1.79, 2.07], "C–C": [1.64, 1.64]}, "least_and_greatest_bond_angle_deg": [92, 129]}, "at_the_core": {"ang_from_the_core's_middle": 2.7, "side": "the extra half-plane's (compressed)", "clean_site's_Voronoi_volume_percent_over_the_crystal's": -13.3, "clean_site's_neighbours": {"Si": 4}, "electron's_potential_energy_at_the_clean_site_over_the_far_atoms'_eV": 0.85, "nearest_atoms": "4 Si at 1.76–1.93 Å from the defect's middle", "ang_off_its_site": 0.0, "host_atoms_that_moved_over_0.3_bonds": 0, "moment_added_to_the_cell_muB": 0.0, "charge_correction_eV": 0.4, "atoms": ["Si -1.25 -1.23 0.00", "Si 1.26 -1.23 0.00", "Si 0.00 0.99 -1.65", "Si 0.00 1.00 1.66", "C -2.78 -0.26 0.00", "C 2.78 -0.26 0.00", "C -0.81 -2.22 1.53", "C 0.81 -2.22 1.53", "C -0.81 -2.22 -1.53", "C 0.81 -2.22 -1.53", "C -1.52 1.91 -1.51", "C 1.52 1.91 -1.51", "C -1.52 1.91 1.51", "C 1.52 1.91 1.51", "C 0.00 -0.02 -3.10", "C 0.00 -0.02 3.10", "Si -1.54 2.97 0.00", "Si 1.54 2.97 0.00"]}, "in_the_perfect_crystal": {"nearest_atoms": "4 Si at 2.01–2.02 Å from the defect's middle", "ang_off_its_site": 0.0, "host_atoms_that_moved_over_0.3_bonds": 0, "moment_added_to_the_cell_muB": 0.0, "charge_correction_eV": 0.38, "atoms": ["Si -0.95 0.67 -1.64", "Si -0.95 0.67 1.64", "Si 0.00 -2.02 0.00", "Si 1.90 0.67 0.00", "C 2.65 -0.01 -1.54", "C 0.89 -2.50 1.54", "C 0.89 -2.50 -1.54", "C 2.65 -0.01 1.54", "C -0.88 2.51 -1.53", "C -2.66 -0.01 -1.53", "C -0.88 2.51 1.53", "C -2.66 -0.01 1.53", "C 1.76 2.51 0.00", "C -1.78 -2.50 0.00", "C 0.01 -0.01 -3.07", "C 0.01 -0.01 3.07"]}}, "notes_on_the_results": {"doubts": ["So whatever happens over about 5 Å from a core may owe more to the cell than to a lone dislocation."]}, "run_times": ["r²SCAN relaxation of the host alone in the dipole's cell, with a search for lower electronic states, in our DFT code (560 atoms): 261 s on 16 vCPUs (AMD EPYC).", "a search of a defect's sites and shapes, with the learned potential PET-MAD, 2 runs (560 to 576 atoms): 171 to 204 s each on 16 vCPUs (Intel Xeon).", "r²SCAN relaxation of the defect in the dipole's cell, with a search for lower electronic states, in our DFT code, 21 runs (559 atoms): 407 to 3,133 s each on 16 vCPUs (AMD EPYC, Intel Xeon).", "relaxations with a learned potential, and not DFT, 19 runs (559 to 575 atoms): 3 to 14 s each on one shared H100.", "r²SCAN relaxation of the defect in the dipole's cell, with a search for lower electronic states, in our DFT code (559 atoms): 39 s on one H100.", "HSE06 single point of the defect in the dipole's cell, with a search for lower electronic states, in our DFT code, 5 runs (559 atoms): 29 to 35 s each on one H100.", "HSE06 single point of the host alone in the dipole's cell, with a search for lower electronic states, in our DFT code (560 atoms): 32 s on one H100.", "r²SCAN relaxation of carriers that the clean core traps, in the dipole's cell, with a search for lower electronic states, in our DFT code, 2 runs (560 atoms): 290 to 336 s each on 16 vCPUs (AMD EPYC).", "dielectric-dependent r²SCAN hybrid single point of the defect in the dipole's cell, with a search for lower electronic states, in our DFT code (559 atoms): 42 s on one H100.", "dielectric-dependent r²SCAN hybrid single point of the host alone in the dipole's cell, with a search for lower electronic states, in our DFT code (560 atoms): 39 s on one H200.", "r²SCAN relaxation of the host alone in the perfect supercell, with a search for lower electronic states, in our DFT code (576 atoms): 245 s on 16 vCPUs (AMD EPYC).", "r²SCAN relaxation of the defect in the perfect supercell, with a search for lower electronic states, in our DFT code, 3 runs (575 atoms): 363 to 1,487 s each on 16 vCPUs (AMD EPYC).", "r²SCAN relaxation of the defect in the perfect supercell, with a search for lower electronic states, in our DFT code, 3 runs (575 atoms): 25 to 50 s each on one H100.", "HSE06 single point of the defect in the perfect supercell, with a search for lower electronic states, in our DFT code, 3 runs (575 atoms): 28 to 29 s each on one H100.", "HSE06 single point of the host alone in the perfect supercell, with a search for lower electronic states, in our DFT code (576 atoms): 29 s on one H200.", "dielectric-dependent r²SCAN hybrid single point of the defect in the perfect supercell, with a search for lower electronic states, in our DFT code (575 atoms): 38 s on one H100.", "dielectric-dependent r²SCAN hybrid single point of the host alone in the perfect supercell, with a search for lower electronic states, in our DFT code (576 atoms): 36 s on one H200."]}